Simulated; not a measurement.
{"formula": "Ag2Au4Sn3", "space_group": "C2/m", "property": "orbital make-up of the electronic states", "method": {"name": "r²SCAN, with Löwdin's projections of the states", "program": "our DFT code", "known_error": "In our tests on 61 crystals, our DFT code and VASP agreed within 0.05 eV on a centre and 1 point on a share nine times in ten, but another choice of orbitals often changes a share by 10 to 60% of itself, and typically moves a centre by 0.1 eV, or by 0.3 for an early metal's d and 0.7 for a metal's p."}, "notes": ["Our DFT code projects the states on free atoms' orbitals, made orthogonal by Löwdin's method, and our own script averages over energy, so counts and shares are approximate.", "A shell's centre is the mean energy of the middle 80% of its filled states, over all its element's atoms, and its marks are the means around their 10% and 90% points. Its count includes its share of the bonds, so a formally empty shell has one too.", "Energies are from the Fermi level, and states are counted down to −12 eV, or −17 for Sn 5s and Sn 5p. A shell may have gaps between its marks, so its centre is a mean and needn't be a level. Weight in a distant band can pull a mark far out, and the centre too.", "Densities of states are of both spins, and are converged to about 5%, except beside narrow peaks and in dips. Those at the Fermi level are averaged over about 0.1 eV, so beside a steep edge they take in its tail.", "The rest of the states lies in shells that aren't named, such as most elements' outer s, or in no orbital, as between the atoms. Most metals' empty p shells aren't projected on, so their neighbours' counts and shares take in part of that weight.", "These states are calculated without spin–orbit coupling, which would split Au 5d and Sn 5p."], "caution": "The crystal's structure or ground state is in some doubt; see the notes after the results.", "values": {"filled_shells": {"Ag 4d": {"electrons_per_atom": 9.8, "centre_eV": -4.67, "lower_mark_eV": -6.0, "upper_mark_eV": -3.5}, "Au 5d": {"electrons_per_atom": 9.7, "centre_eV": -4.71, "lower_mark_eV": -6.1, "upper_mark_eV": -3.4}, "Sn 5s": {"electrons_per_atom": 1.7, "centre_eV": -7.18, "lower_mark_eV": -9.5, "upper_mark_eV": -1.4}, "Sn 5p": {"electrons_per_atom": 2.7, "centre_eV": -3.39, "lower_mark_eV": -6.7, "upper_mark_eV": -0.6}}, "states_at_the_fermi_level_per_eV_per_atom": 0.32, "mean_states_per_eV_per_atom_in_ranges_from_the_fermi_level": {"−1.5 to 0 eV": 0.36, "−0.3 to 0 eV": 0.33, "0 to 0.3 eV": 0.3, "0 to 1.5 eV": 0.29}, "shares_at_the_fermi_level_percent": {"Sn 5p": 54, "Au 5d": 11, "Sn 5s": 8, "Ag 4d": 4, "the rest": 24}, "states_at_the_fermi_level_per_eV_per_atom_of_its_element": {"Ag 4d": 0.057, "Au 5d": 0.08, "Sn 5s": 0.074, "Sn 5p": 0.52}}, "structure": {"cell": {"a": 7.927, "b": 4.585, "c": 11.345, "beta": 103.52}, "sites": [["Ag", "4i", 0.2663, 0, 0.8023], ["Au", "4i", 0.1006, 0, 0.2969], ["Au", "4i", 0.3657, 0, 0.0954], ["Sn", "2a", 0, 0, 0], ["Sn", "4i", 0.4561, 0, 0.3625]], "relaxed_in": "r²SCAN", "starting_structure": "a calculated one from the Alexandria database"}, "ground_state": {"method": "r²SCAN", "program": "our DFT code", "energy_above_hull_meV_per_atom": 88, "magnetic_order": "none"}, "notes_on_the_results": {"notes": ["Within 1.5 eV of the Fermi level the density of states, per eV and atom and averaged over about 0.1 eV, is highest (0.41) at −0.75 eV. Within 1.5 eV of the Fermi level it is lowest (0.26) at +1.30 eV.", "The remaining notes are on the crystal's structure and ground state.", "The crystal's relaxation moved far from the starting structure.", "The crystal's structure is within 0.1 Å of space group R-3m."]}, "run_times": {"this_property": ["Our DFT code, r²SCAN single point with density of states (9 atoms, 9×9×9 k-mesh, 17×17×17 k-mesh for the density of states): 2.1 min on 16 vCPUs (Intel Xeon)."]}}